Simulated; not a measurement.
{"series": "Binding of C₆H₄NO₂⁻, to give M(III) with 1 × picolinate, at a net charge of +2", "what_changes": "the element M", "about": "These values are gathered from the members' own records, and the series may have further members that aren't given here. A pair of members is compared in the methods that have both. The methods disagree on it if two put it in opposite orders, each by more than any stated margin, and it's otherwise too close to tell if one is within that margin. Signs are counted likewise. A percentage is null where the mean size is within the margin. Agreement between methods doesn't show that they're right.", "quantities": [{"quantity": "log₁₀ K of binding, with 12 outer waters", "methods_and_checks": ["Single points in def2-TZVPD and SMD water, with any CCSD(T) in a local approximation (DLPNO) and near its basis limit, on B3LYP-D4's structures and vibrations of the lowest forms that a learned potential proposed, at 25 °C. Any CCSD(T) has ωB97M-V's outer waters. All methods share their arrangements, which scatter by about 6 kJ/mol a solute, so small differences between members may be chance. Against 553 binding constants that were measured, or follow from measured constants, ωB97M-V's values with 12 outer waters were 2.5 powers of ten off on average (50% of their mean size), with a mean error of +1.8. The other methods' average misses were: PBE0-D3(BJ) 3.3, r²SCAN-D4 2.9, CCSD(T) 2.5 (on 131). Between like-charged cases that differ only in the ion or the ligand, the 2741 changes were off by 67% of their measured mean size, and 92% of the 1754 of a power of ten or more had the right sign. Within one oxidation state, the 2708 changes were off by 67% of their measured mean size, and 92% of the 1736 of a power of ten or more had the right sign. The check of ωB97M-V, whose marks were 2 powers of ten, 50% and 85%, was missed."], "members": [{"member": "Al", "note": "[Al(H₂O)₆]³⁺ + C₆H₄NO₂⁻ ⇌ [Al(C₆H₄NO₂)(H₂O)₄]²⁺ + 2 H₂O.", "ωB97M-V": 6.6, "PBE0-D3(BJ)": 8.7, "r²SCAN-D4": 6.5, "CCSD(T)": 7.0}, {"member": "Fe", "note": "[Fe(H₂O)₆]³⁺ + C₆H₄NO₂⁻ ⇌ [Fe(C₆H₄NO₂)(H₂O)₄]²⁺ + 2 H₂O.", "ωB97M-V": 9.2, "PBE0-D3(BJ)": 11.2, "r²SCAN-D4": 9.8}, {"member": "Ga", "note": "[Ga(H₂O)₆]³⁺ + C₆H₄NO₂⁻ ⇌ [Ga(C₆H₄NO₂)(H₂O)₄]²⁺ + 2 H₂O.", "ωB97M-V": 6.6, "PBE0-D3(BJ)": 7.9, "r²SCAN-D4": 6.3, "CCSD(T)": 8.5}, {"member": "Ru", "note": "[Ru(H₂O)₆]³⁺ + C₆H₄NO₂⁻ ⇌ [Ru(C₆H₄NO₂)(H₂O)₄]²⁺ + 2 H₂O.", "ωB97M-V": 14.3, "PBE0-D3(BJ)": 16.9, "r²SCAN-D4": 17.3}, {"member": "In", "note": "[In(H₂O)₆]³⁺ + C₆H₄NO₂⁻ ⇌ [In(C₆H₄NO₂)(H₂O)₄]²⁺ + 2 H₂O.", "ωB97M-V": 10.1, "PBE0-D3(BJ)": 11.2, "r²SCAN-D4": 9.8, "CCSD(T)": 11.6}, {"member": "Ce", "note": "[Ce(H₂O)₈]³⁺ + C₆H₄NO₂⁻ ⇌ [Ce(C₆H₄NO₂)(H₂O)₇]²⁺ + H₂O.", "ωB97M-V": 7.1, "PBE0-D3(BJ)": 5.1, "r²SCAN-D4": 5.9}], "agreement": {"margin": 0.5, "all methods": {"on_each_member's_sign": {"agree": 6, "disagree": 0}, "on_each_pair's_order": {"agree": 11, "disagree": 1, "too_close_to_tell": 3}}, "PBE0-D3(BJ) against ωB97M-V": {"on_each_member's_sign": {"agree": 6, "disagree": 0}, "on_each_pair's_order": {"agree": 11, "disagree": 0, "too_close_to_tell": 4}, "mean_difference": 1.18, "mean_absolute_difference_as_percent_of_the_mean_size": 20.6, "mean_absolute_difference_in_changes_between_members_as_percent_of_their_mean_size": 52.3}, "r²SCAN-D4 against ωB97M-V": {"on_each_member's_sign": {"agree": 6, "disagree": 0}, "on_each_pair's_order": {"agree": 11, "disagree": 0, "too_close_to_tell": 4}, "mean_difference": 0.283, "mean_absolute_difference_as_percent_of_the_mean_size": 10.2, "mean_absolute_difference_in_changes_between_members_as_percent_of_their_mean_size": 46.8}, "CCSD(T) against ωB97M-V": {"on_each_member's_sign": {"agree": 3, "disagree": 0}, "on_each_pair's_order": {"agree": 2, "disagree": 0, "too_close_to_tell": 1}, "mean_difference": 1.27, "mean_absolute_difference_as_percent_of_the_mean_size": 16.3, "mean_absolute_difference_in_changes_between_members_as_percent_of_their_mean_size": 42.9}}}, {"quantity": "log₁₀ K of binding, with no outer waters", "methods_and_checks": ["Single points in def2-TZVPD and SMD water, with any CCSD(T) in a local approximation (DLPNO) and near its basis limit, on B3LYP-D4's structures and vibrations of the lowest forms that a learned potential proposed, at 25 °C. Each species' form was chosen by ωB97M-V, allowing for outer waters, and so needn't be its lowest without them, or in another method. Against 553 binding constants that were measured, or follow from measured constants, ωB97M-V's values with no outer waters were 9.3 powers of ten off on average (185% of their mean size), with a mean error of +9.3. The other methods' average misses were: PBE0-D3(BJ) 10.0, r²SCAN-D4 10.1, LC-ωPBE-D3(BJ) 10.4, CCSD(T) 9.1 (on 188). Between like-charged cases that differ only in the ion or the ligand, the 2741 changes were off by 121% of their measured mean size, and 93% of the 1754 of a power of ten or more had the right sign. Within one oxidation state, the 2708 changes were off by 120% of their measured mean size, and 93% of the 1736 of a power of ten or more had the right sign. The check of ωB97M-V, whose marks were 2 powers of ten, 50% and 85%, was missed."], "members": [{"member": "Al", "note": "[Al(H₂O)₆]³⁺ + C₆H₄NO₂⁻ ⇌ [Al(C₆H₄NO₂)(H₂O)₄]²⁺ + 2 H₂O.", "ωB97M-V": 17.1, "PBE0-D3(BJ)": 18.1, "r²SCAN-D4": 17.0, "LC-ωPBE-D3(BJ)": 18.7, "CCSD(T)": 17.5}, {"member": "Fe", "note": "[Fe(H₂O)₆]³⁺ + C₆H₄NO₂⁻ ⇌ [Fe(C₆H₄NO₂)(H₂O)₄]²⁺ + 2 H₂O.", "ωB97M-V": 19.7, "PBE0-D3(BJ)": 21.2, "r²SCAN-D4": 21.3, "LC-ωPBE-D3(BJ)": 21.6}, {"member": "Ga", "note": "[Ga(H₂O)₆]³⁺ + C₆H₄NO₂⁻ ⇌ [Ga(C₆H₄NO₂)(H₂O)₄]²⁺ + 2 H₂O.", "ωB97M-V": 19.4, "PBE0-D3(BJ)": 20.3, "r²SCAN-D4": 19.6, "LC-ωPBE-D3(BJ)": 21.0, "CCSD(T)": 21.3}, {"member": "Ru", "note": "[Ru(H₂O)₆]³⁺ + C₆H₄NO₂⁻ ⇌ [Ru(C₆H₄NO₂)(H₂O)₄]²⁺ + 2 H₂O.", "ωB97M-V": 27.1, "PBE0-D3(BJ)": 29.6, "r²SCAN-D4": 30.7, "LC-ωPBE-D3(BJ)": 28.7}, {"member": "In", "note": "[In(H₂O)₆]³⁺ + C₆H₄NO₂⁻ ⇌ [In(C₆H₄NO₂)(H₂O)₄]²⁺ + 2 H₂O.", "ωB97M-V": 17.0, "PBE0-D3(BJ)": 18.0, "r²SCAN-D4": 17.3, "LC-ωPBE-D3(BJ)": 18.4, "CCSD(T)": 18.6}, {"member": "Ce", "note": "[Ce(H₂O)₈]³⁺ + C₆H₄NO₂⁻ ⇌ [Ce(C₆H₄NO₂)(H₂O)₇]²⁺ + H₂O.", "ωB97M-V": 8.4, "PBE0-D3(BJ)": 8.1, "r²SCAN-D4": 8.8, "LC-ωPBE-D3(BJ)": 8.3}], "agreement": {"margin": 0.5, "all methods": {"on_each_member's_sign": {"agree": 6, "disagree": 0}, "on_each_pair's_order": {"agree": 13, "disagree": 0, "too_close_to_tell": 2}}, "PBE0-D3(BJ) against ωB97M-V": {"on_each_member's_sign": {"agree": 6, "disagree": 0}, "on_each_pair's_order": {"agree": 13, "disagree": 0, "too_close_to_tell": 2}, "mean_difference": 1.1, "mean_absolute_difference_as_percent_of_the_mean_size": 6.6, "mean_absolute_difference_in_changes_between_members_as_percent_of_their_mean_size": 15.2}, "r²SCAN-D4 against ωB97M-V": {"on_each_member's_sign": {"agree": 6, "disagree": 0}, "on_each_pair's_order": {"agree": 13, "disagree": 0, "too_close_to_tell": 2}, "mean_difference": 1.0, "mean_absolute_difference_as_percent_of_the_mean_size": 5.7, "mean_absolute_difference_in_changes_between_members_as_percent_of_their_mean_size": 21.9}, "LC-ωPBE-D3(BJ) against ωB97M-V": {"on_each_member's_sign": {"agree": 6, "disagree": 0}, "on_each_pair's_order": {"agree": 13, "disagree": 0, "too_close_to_tell": 2}, "mean_difference": 1.33, "mean_absolute_difference_as_percent_of_the_mean_size": 7.5, "mean_absolute_difference_in_changes_between_members_as_percent_of_their_mean_size": 10.2}, "CCSD(T) against ωB97M-V": {"on_each_member's_sign": {"agree": 3, "disagree": 0}, "on_each_pair's_order": {"agree": 2, "disagree": 0, "too_close_to_tell": 1}, "mean_difference": 1.3, "mean_absolute_difference_as_percent_of_the_mean_size": 7.3, "mean_absolute_difference_in_changes_between_members_as_percent_of_their_mean_size": 62.5}}}, {"quantity": "the product's shortest bond from the centre to that ligand, in Å", "methods_and_checks": ["B3LYP-D4 in C-PCM water, with no outer waters. Each species' form was chosen by ωB97M-V, allowing for outer waters, and so needn't be its lowest without them, or in another method."], "members": [{"member": "Al", "note": "In [Al(C₆H₄NO₂)(H₂O)₄]²⁺.", "B3LYP-D4": 1.853}, {"member": "Fe", "note": "In [Fe(C₆H₄NO₂)(H₂O)₄]²⁺.", "B3LYP-D4": 1.935}, {"member": "Ga", "note": "In [Ga(C₆H₄NO₂)(H₂O)₄]²⁺.", "B3LYP-D4": 1.942}, {"member": "Ru", "note": "In [Ru(C₆H₄NO₂)(H₂O)₄]²⁺.", "B3LYP-D4": 1.972}, {"member": "In", "note": "In [In(C₆H₄NO₂)(H₂O)₄]²⁺.", "B3LYP-D4": 2.148}, {"member": "Ce", "note": "In [Ce(C₆H₄NO₂)(H₂O)₇]²⁺.", "B3LYP-D4": 2.452}]}]}